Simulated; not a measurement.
{"reaction": "Y(OiPr)3 → YH(OiPr)2 + Me2CO", "what": "β-Hydride elimination from OiPr in triisopropoxoyttrium, in the gas", "ligands": {"OiPr": "isopropoxo"}, "about": "Each species is calculated as one uncharged molecule in vacuum, in its lowest form found, whatever its form in a real solid, liquid or vapour. Molecules are chosen to fill series, and some have never been made.", "series": ["β-Hydride elimination from OiPr in M(OiPr)3, in the gas", "β-Hydride elimination from X in YX3, in the gas"], "method": {"program": "The DFT code, in Gaussian basis sets, with all electrons and scalar relativity (X2C).", "structures": "Shapes, conformers and spins were searched with the learned potential OrbMol-v2. The lowest few of each spin were then relaxed in PBE0-D3(BJ), which also gave the harmonic vibrations. That used x2c-TZVPPall on C and H, and the energies' basis on other atoms.", "energies": "Single points on those structures, each with a search for lower electronic states, in x2c-TZVPPall (quadruple zeta from K on) with added diffuse functions, and with no counterpoise correction. Open shells are unrestricted, and so is a singlet where that lowers it. Each species has the spin that is lowest in ωB97M-V, which is the main method. ωB97M(2) is a double hybrid.", "CCSD(T)": "On restricted Hartree–Fock orbitals, in x2c-TZVPPall, plus MP2's change on going to x2c-QZVPPall with added diffuse functions. Hf to Hg instead have cc-pwCVTZ-PP and cc-pwCVQZ-PP, with core potentials. The valence is correlated, with any shells just under it, and the rest is frozen. It isn't extrapolated to a complete basis.", "thermal_terms": "An ideal gas at 1 bar, of rigid rotors with PBE0-D3(BJ)'s unscaled harmonic vibrations. The entropy of modes under about 100 cm⁻¹ is damped by Grimme's formula. Only one conformer counts, so entropies and free energies of floppy molecules are rough. All the methods share these terms, and the spin–orbit shift.", "charges_and_bond_orders": "Intrinsic charges and spin populations come from the DFT code's own form of intrinsic atomic orbitals, and bond orders are Wiberg–Mayer indices in similar orbitals.", "spin_orbit_coupling": "Its shift is that of self-consistent two-component PBE0, in a triple-zeta basis with spin–orbit core potentials on heavy atoms. A light degenerate radical has its first-order lowering instead, and a free F, Cl or Br atom has its hydride's shift plus that lowering (an atom's from the DFT code's built-in PBE atom)."}, "check_against_measurements": "This kind of step is unchecked, as the check had no such case. On 16 measured enthalpies of reductive elimination (of H2, CH4, SiH4 or a halogen, mostly from groups 13 and 14), ωB97M-V is off by a mean of 11 kJ/mol (3.7%), and passes the marks that were set beforehand.", "check_of_the_search": "Of 139 random reactions that were searched again, with 2.5 times the effort and other random starts, 0 of 263 species and 2 of 32 saddles came out over 4 kJ/mol lower. The largest fall in a barrier was 41 kJ/mol (13%). The reaction enthalpies moved by a mean of 0.1 kJ/mol (0.04%). That leaves out 1 whose repeat hadn't ended.", "products_less_reactants": {"enthalpy_at_298_K_kJ_per_mol": {"ωB97M-V": 224.3, "PBE0-D3(BJ)": 230.9, "r²SCAN-D4": 229.9, "ωB97M(2)": 229.3, "CCSD(T)": 233.1}, "agreement": "The 5 values agree on its sign. They span 9 kJ/mol, or 4% of ωB97M-V's.", "its_parts_kJ_per_mol": {"ωB97M-V electronic energy": 246.4, "spin–orbit shift": 0.0, "PBE0-D3(BJ) zero-point energy": -24.3, "heating to 298 K": 2.3}, "PBE0-D3(BJ)_entropy_at_298_K_J_per_mol_K": 174, "ωB97M-V_Gibbs_energy_at_1_bar_kJ_per_mol": {"298 K": 172, "500 K": 136, "700 K": 99}, "D3(BJ)_dispersion's_part_of_PBE0's_value_kJ_per_mol": 8.1}, "barrier": {"path": "One step, in the reactant's spin, in which a hydrogen moves from the ligand's β carbon to the centre, through a four-membered ring. No other mechanism was searched, and one may be faster.", "no_result": "In 32 tries the learned potential OrbMol-v2 found no saddle point that joins these reactants and products. That doesn't show that there is none."}, "species": [{"species": "Y(OiPr)3", "name": "triisopropoxoyttrium", "formula": "C9H21O3Y", "spin": "singlet", "starts_relaxed": {"by the learned potential": 48, "by DFT, until clearly higher": 2}, "in_PBE0-D3(BJ)": {"bonds_to_the_centre": [{"ligand": "OiPr", "count": 3, "distances_Å": {"Y–O": 2.026}, "bond_order": 0.89, "relaxed_force_constant_N_per_m": 291, "ligand's_intrinsic_charge_e": -0.47}], "angles_degrees": {"O–Y–O": [120]}, "centre's_charge_e": {"intrinsic": 1.41, "Bader": 2.24}, "dipole_moment_D": 0.16, "highest_filled_level_eV": -7.1, "orbital_gap_eV": 5.73, "zero_point_energy_kJ_per_mol": 766.5, "entropy_at_298_K_J_per_mol_K": 629, "strongest_harmonic_infrared_bands_[cm⁻¹,km/mol]": [[545, 180], [1038, 434], [1205, 1063], [2967, 182], [3121, 148]], "atoms_Å": "Y 0.000 0.000 0.000; C -3.781 -1.274 1.225; C -3.213 0.133 1.153; C -4.048 1.026 0.251; O -1.893 0.099 0.715; H -3.795 -1.723 0.228; H -3.165 -1.900 1.874; H -4.801 -1.272 1.614; H -3.233 0.559 2.168; H -3.622 2.030 0.210; H -5.077 1.102 0.609; H -4.065 0.621 -0.764; C 1.578 -3.814 0.651; C 2.138 -2.455 1.034; C 3.506 -2.221 0.415; O 1.255 -1.448 0.655; H 2.234 -4.623 0.982; H 1.472 -3.882 -0.435; H 0.595 -3.961 1.102; H 2.250 -2.431 2.129; H 3.433 -2.255 -0.675; H 4.223 -2.980 0.736; H 3.891 -1.241 0.700; C 0.361 3.565 -2.170; C 1.078 2.237 -2.345; C 2.585 2.397 -2.237; O 0.622 1.314 -1.410; H -0.719 3.427 -2.246; H 0.584 3.983 -1.185; H 0.672 4.287 -2.928; H 0.848 1.857 -3.353; H 2.968 3.082 -2.998; H 2.849 2.795 -1.253; H 3.081 1.433 -2.359"}}, {"species": "YH(OiPr)2", "name": "hydridodiisopropoxoyttrium", "formula": "C6H15O2Y", "spin": "singlet", "starts_relaxed": {"by the learned potential": 36, "by DFT, until clearly higher": 3}, "in_PBE0-D3(BJ)": {"bonds_to_the_centre": [{"ligand": "H", "count": 1, "distances_Å": {"Y–H": 2.03}, "bond_order": 0.74, "relaxed_force_constant_N_per_m": 107, "ligand's_intrinsic_charge_e": -0.47}, {"ligand": "OiPr", "count": 2, "distances_Å": {"Y–O": 2.006}, "bond_order": 0.95, "relaxed_force_constant_N_per_m": 301, "ligand's_intrinsic_charge_e": -0.44}], "angles_degrees": {"H–Y–O": [118], "O–Y–O": [122]}, "centre's_charge_e": {"intrinsic": 1.34, "Bader": 2.17}, "dipole_moment_D": 2.77, "highest_filled_level_eV": -6.46, "orbital_gap_eV": 4.95, "zero_point_energy_kJ_per_mol": 522.7, "entropy_at_298_K_J_per_mol_K": 508, "strongest_harmonic_infrared_bands_[cm⁻¹,km/mol]": [[553, 169], [1036, 201], [1199, 395], [1221, 318], [1397, 391]], "atoms_Å": "Y 0.000 0.000 0.000; H 0.208 -0.134 2.015; C 0.311 -2.179 -3.433; C 0.753 -2.600 -2.042; C 2.245 -2.881 -1.989; O 0.419 -1.619 -1.108; H -0.763 -1.987 -3.451; H 0.829 -1.263 -3.730; H 0.533 -2.954 -4.169; H 0.222 -3.525 -1.775; H 2.542 -3.171 -0.980; H 2.805 -1.986 -2.271; H 2.519 -3.686 -2.674; C -0.072 2.735 -3.013; C -0.410 2.988 -1.554; C -1.819 3.529 -1.390; O -0.258 1.817 -0.809; H -0.760 1.997 -3.435; H -0.149 3.651 -3.601; H 0.944 2.349 -3.110; H 0.292 3.739 -1.163; H -2.042 3.696 -0.335; H -2.544 2.815 -1.788; H -1.942 4.474 -1.923"}}, {"species": "Me2CO", "name": "acetone", "formula": "C3H6O", "smiles": "CC(C)=O", "spin": "singlet"}], "run_times": ["search over shapes, conformers and spins, with the learned potential OrbMol-v2, 3 runs (10 to 34 atoms): 17 to 155 s each on 4 vCPUs (AMD EPYC, Intel Xeon).", "PBE0-D3(BJ) relaxations and vibrations, in the DFT code (34 atoms): 511 s on 16 vCPUs (AMD EPYC).", "single points in four functionals, with PBE0's charges and bond orders, in the DFT code (34 atoms): 244 s on 16 vCPUs (AMD EPYC).", "PBE0-D3(BJ) relaxations and vibrations, in the DFT code (24 atoms): 557 s on 8 vCPUs (AMD EPYC).", "single points in four functionals, with PBE0's charges and bond orders, in the DFT code (24 atoms): 226 s on 8 vCPUs (AMD EPYC).", "PBE0-D3(BJ) relaxations and vibrations, in the DFT code (10 atoms): 15 s on 4 vCPUs (AMD EPYC).", "single points in four functionals, with PBE0's charges and bond orders, in the DFT code (10 atoms): 29 s on 4 vCPUs (AMD EPYC).", "PBE0 single points without and with spin–orbit coupling, in the DFT code (34 atoms): 38 s on 16 vCPUs (AMD EPYC).", "CCSD(T) in a triple-zeta basis, and MP2 in a quadruple-zeta one, in the DFT code, 2 runs (24 to 34 atoms): 29 to 65 s each on one H200.", "PBE0 single points without and with spin–orbit coupling, in the DFT code (24 atoms): 22 s on 8 vCPUs (AMD EPYC).", "PBE0 single points without and with spin–orbit coupling, in the DFT code (10 atoms): 5 s on 4 vCPUs (AMD EPYC).", "CCSD(T) in a triple-zeta basis, and MP2 in a quadruple-zeta one, in the DFT code (10 atoms): 11 s on 8 vCPUs (AMD EPYC).", "search for the saddle point, with the learned potential OrbMol-v2 (34 atoms): 1,198 s on 4 vCPUs (AMD EPYC)."]}